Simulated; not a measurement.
{"subject": "a clean grain boundary", "material": "Zr (hcp)", "boundary": "(31-44) twin boundary", "method": "Plane-wave PAW DFT in our DFT code, at 0 K, without vibrations or spin–orbit coupling. The cell is a periodic bicrystal of 80 atoms, with two equivalent boundaries about 13 Å apart. r²SCAN relaxed its atoms (to 0.01 eV/Å, from a shaken start in place of the program's test for saddles) and its third vector, with the other two held at r²SCAN's bulk lattice. The boundary's energy is the bicrystal's excess over the perfect crystal, on the same k-points in the plane. The work of separation is the energy to part one boundary into two faces in the same repeat, so it has no plastic work and no larger reconstruction. The faces are as the cut leaves them, and may keep part of the boundary. r²SCAN relaxed the faces on a coarser mesh, and their energy is on the bicrystal's. The values in PBEsol and RPBE are single points on r²SCAN's structures, scaled evenly to each method's own bulk volume. The bicrystal's mesh has 50 k-points, a Gaussian smearing of 0.15 eV is extrapolated to none, and the smooth cutoff's middle is 450 eV in r²SCAN, 450 eV in PBEsol and 450 eV in RPBE. The search for lower electronic states was on for these energies.", "search": "Potentials only proposed the structures. 4,402 trials, many with annealing, varied the grains' slide and the boundary's number of atoms, in repeats of up to 2 coincidence cells. Most ran on the learned potential NEP89, and the learned potential PET-MAD ranked the best. The first two searches, which were independent, ended on the same energy. r²SCAN relaxed 3 candidates, and this is the lowest that ended soundly, or the simplest within 0.003 J/m² plus 0.7% of it. The cut is the weakest that the potential found among 68 flat and wavy ones, with the two weakest compared in r²SCAN.", "lab_check": "This sort missed its lab check, of clean boundaries in metals. The median of three of our higher-energy boundaries stood for a polycrystal. The energies were measured hot, and ours are at 0 K. Works of separation are unchecked.", "our_tests": "These are of samples from all our crystals. Of 62 boundaries searched again, about three times as long and from other seeds, 4 fell by 3 to 5% in energy and no other by over 1%. In 30, grains 1.7 times as thick changed the energy by 1.3% on average (at most 6.5%), and the excess volume by 0.03 Å (10% of its mean). Relaxing 13 again, with no symmetry and the program's own tolerances and test for saddles, left 12 within 0.5%, while one grain of the other transformed. On six, VASP's r²SCAN was within 3% of our DFT code's in the work of separation, and in the energy within 4%, or 0.003 J/m² for a twin of 0.02.", "doubts": ["In our r²SCAN single points the ω phase lies about 15 meV an atom below hcp, so an ω-like core would be favoured.", "Some of these results are doubtful; see the notes after them."], "geometry": {"relation": "The upper grain is the lower one turned by 180° about the boundary's normal.", "disorientation_deg": 67, "lower_grain's_directions": {"x": "[11-2-3]"}, "r²SCAN_lattice_constants_A": [3.245, 3.245, 5.154], "in_series": ["twins by 180° about the boundary's normal"]}, "boundary_energy_J_m2": {"r²SCAN": 0.689, "PBEsol": 0.652, "RPBE": 0.668}, "work_of_separation_J_m2": {"r²SCAN": 2.95, "PBEsol": 3.07, "RPBE": 2.5}, "agreement": "The methods agree on the sign of the boundary's energy, and span 5% of r²SCAN's value. The methods agree on the sign of the work of separation, and span 19% of r²SCAN's value.", "r²SCAN_plain_faces": {"about": "r²SCAN relaxed the perfect crystal's slab, 14 Å thick or more and in its smallest repeat, at the flat cut on this plane that the potential found weakest. Where the grains' planes differ, it's the mean of their two slabs. The work to those faces is the work of that cleaving less the boundary's energy.", "work_of_cleaving_the_perfect_crystal_J_m2": 3.63, "work_of_separation_to_those_faces_J_m2": 2.94}, "r²SCAN_form": {"about": "A bond joins atoms within 3.9 Å. An atom is disturbed if its nearest shells, of twelve or more atoms, lie, as a root mean square, over a tenth of the shortest bond from their places in either grain. A hole's radius is the distance from its middle to the nearest nucleus. Counts are for one boundary.", "excess_volume_A3_per_A2": 0.05, "repeat_in_coincidence_cells": 1, "repeat's_area_A2": 70.5, "the_boundary's_plane_is": "no mirror or glide plane", "disturbed_atoms_per_nm2": 31.2, "net_bonds_missing_per_nm2": 1.4, "bonds_cut_in_separation_per_nm2": 38.3, "shortest_distances_A": {"bicrystal": {"Zr–Zr": 2.8}, "bulk": {"Zr–Zr": 3.19}}, "roomiest_hole's_radius_A": {"bicrystal": 2.3, "bulk": 2.27}}, "r²SCAN_sites": {"about": "The 12 most disturbed of the boundary's unlike sites, and then the bulk's.", "columns": ["element", "height_over_the_boundary_A", "in_each_repeat", "bonds", "shortest_bond_A", "mean_bond_A", "voronoi_volume_A3"], "rows": [["Zr", 0.63, 1, 12, 2.8, 3.23, 21.8], ["Zr", -0.18, 1, 11, 2.93, 3.18, 22.4], ["Zr", 0.58, 1, 13, 3.14, 3.42, 27.2], ["Zr", 0.01, 1, 13, 2.94, 3.37, 25.3], ["Zr", -1.63, 1, 11, 2.84, 3.14, 21.8], ["Zr", -0.7, 1, 12, 2.93, 3.28, 23.8], ["Zr", 0.82, 1, 12, 3.02, 3.21, 23.0], ["Zr", 0.88, 1, 12, 2.84, 3.24, 23.2], ["Zr", -1.5, 1, 12, 2.98, 3.23, 23.2], ["Zr", -1.49, 1, 12, 3.07, 3.26, 24.2], ["Zr", 1.6, 1, 11, 2.99, 3.21, 23.9], ["Zr", 2.1, 1, 12, 2.93, 3.21, 23.2], ["Zr", "bulk", null, 12, 3.19, 3.22, 23.5]]}, "r²SCAN_other_forms": [{"repeat_in_coincidence_cells": 1, "boundary_energy_J_m2": 0.702, "excess_volume_A3_per_A2": 0.06}, {"repeat_in_coincidence_cells": 1, "boundary_energy_J_m2": 0.727, "excess_volume_A3_per_A2": 0.09}], "r²SCAN_structure": {"about": "The relaxed bicrystal, in Cartesian Å. One boundary lies at z = 13.39, and the other at about 0.", "cell": [[6.091, 0.0, 0.0], [1.729, 11.572, 0.0], [0.0, 0.0, 26.784]], "atoms": ["Zr 2.84 5.73 0.01", "Zr 5.59 1.47 0.58", "Zr 5.47 7.15 0.63", "Zr 6.39 10.05 0.82", "Zr 3.21 9.22 0.88", "Zr 2.49 0.46 1.60", "Zr 0.66 4.29 2.10", "Zr 3.76 3.67 2.28", "Zr 1.55 7.41 2.73", "Zr 4.54 6.46 3.18", "Zr 2.11 10.50 3.48", "Zr 5.14 9.49 3.52", "Zr 1.45 2.05 3.94", "Zr 4.50 1.12 3.95", "Zr 2.22 5.04 4.75", "Zr 5.30 4.10 5.01", "Zr 3.15 8.12 5.46", "Zr 6.24 7.26 5.60", "Zr 4.03 11.19 5.96", "Zr 7.00 10.25 6.35", "Zr 3.09 2.53 6.60", "Zr 6.13 1.65 6.76", "Zr 4.03 5.73 7.41", "Zr 0.97 4.84 7.65", "Zr 4.89 8.72 8.06", "Zr 1.84 7.78 8.31", "Zr 2.71 10.90 8.85", "Zr 4.01 0.28 8.89", "Zr 4.82 3.27 9.14", "Zr 1.72 2.35 9.43", "Zr 5.68 6.40 10.24", "Zr 2.64 5.40 10.27", "Zr 6.66 9.45 10.61", "Zr 3.60 8.70 10.85", "Zr 5.78 0.72 11.56", "Zr 3.41 2.91 11.76", "Zr 6.48 3.72 11.90", "Zr 4.43 11.45 11.90", "Zr 1.92 7.08 12.69", "Zr 5.53 8.72 13.21", "Zr 4.98 5.84 13.40", "Zr 2.23 10.10 13.97", "Zr 2.35 4.42 14.02", "Zr 1.43 1.52 14.21", "Zr 4.61 2.35 14.27", "Zr 5.33 11.12 14.99", "Zr 7.16 7.28 15.49", "Zr 4.06 7.90 15.67", "Zr 6.27 4.16 16.12", "Zr 3.28 5.12 16.58", "Zr 5.71 1.07 16.87", "Zr 2.68 2.08 16.91", "Zr 6.37 9.52 17.33", "Zr 3.32 10.45 17.34", "Zr 5.60 6.53 18.14", "Zr 2.52 7.47 18.40", "Zr 4.67 3.46 18.85", "Zr 1.58 4.31 18.99", "Zr 3.79 0.39 19.35", "Zr 0.82 1.32 19.74", "Zr 4.72 9.04 19.99", "Zr 1.69 9.92 20.15", "Zr 3.79 5.84 20.80", "Zr 6.85 6.73 21.04", "Zr 2.93 2.85 21.45", "Zr 5.98 3.79 21.70", "Zr 5.11 0.67 22.24", "Zr 3.81 11.29 22.28", "Zr 3.00 8.31 22.53", "Zr 6.10 9.23 22.82", "Zr 2.14 5.17 23.63", "Zr 5.18 6.17 23.67", "Zr 1.16 2.12 24.00", "Zr 4.22 2.88 24.25", "Zr 2.04 10.85 24.95", "Zr 4.41 8.66 25.16", "Zr 1.34 7.85 25.29", "Zr 3.39 0.12 25.30", "Zr 5.89 4.49 26.08", "Zr 2.29 2.85 26.60"]}, "notes_on_the_results": {"doubts": ["Few or none of the search's random starts led straight to this form, so a lower one may well exist.", "With all its atoms free, the cleaved cell's thin grains or its second boundary changed, and r²SCAN's work of separation was 2.43 J/m². So the half of it around that boundary was held, which can leave the work a few per cent high.", "On the final mesh the cleaved cell has a force of 0.3 eV/Å left, counting its held atoms.", "The grains are distorted even in their middles (an atom's neighbours lie up to 0.20 Å from their places), so the two boundaries interact. ", "Its other forms may differ from it only in their grains' thickness.", "55% of the cell's atoms fit neither grain, so this is a wide layer, perhaps of another phase, whose energy needn't be a sharp boundary's and may depend on the cell.", "In r²SCAN the cleaved cell is spin-polarised."]}, "run_times": ["search for the boundary's low forms, on the learned potential NEP89 (in LAMMPS) and the learned potential PET-MAD, 2 runs: 645 to 848 s each on 16 vCPUs (AMD EPYC, Intel Xeon).", "r²SCAN relaxation of the bulk, in our DFT code (2 atoms): 30 s on 16 vCPUs (AMD EPYC).", "r²SCAN relaxation of one form of the boundary, with single points of it and of the perfect crystal, in our DFT code, 3 runs (80 to 84 atoms): 441 to 802 s each on 16 vCPUs (AMD EPYC, AMD EPYC 9R45, Intel Xeon).", "r²SCAN single points of the bicrystal and the perfect crystal, in our DFT code (80 atoms): 1,192 s on 16 vCPUs (AMD EPYC).", "search for the weakest cut, on the learned potential PET-MAD, 2 runs (80 atoms): 109 to 134 s each on 16 vCPUs (AMD EPYC).", "r²SCAN relaxation and single point of the cleaved cell, in our DFT code (80 atoms): 10,143 s on 16 vCPUs (AMD EPYC).", "r²SCAN relaxation and single point of the cleaved cell, in our DFT code, 3 runs (42 to 80 atoms): 167 to 597 s each on one H100.", "PBEsol relaxation of the bulk, in our DFT code (2 atoms): 18 s on 16 vCPUs (AMD EPYC).", "PBEsol single points of the bicrystal and the perfect crystal, in our DFT code (80 atoms): 24 s on one H100.", "PBEsol single point of the cleaved cell, in our DFT code (80 atoms): 28 s on one H100.", "RPBE relaxation of the bulk, in our DFT code (2 atoms): 19 s on 16 vCPUs (AMD EPYC).", "RPBE single points of the bicrystal and the perfect crystal, in our DFT code (80 atoms): 32 s on one H100.", "RPBE single point of the cleaved cell, in our DFT code (80 atoms): 86 s on one H100.", "r²SCAN single points of the bicrystal and the perfect crystal, in our DFT code, 2 runs (80 to 84 atoms): 76 to 94 s each on one H100.", "search for the perfect crystal's weakest flat cut, on the learned potential PET-MAD (42 atoms): 26 s on 8 vCPUs (AMD EPYC)."]}